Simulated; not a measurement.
{"formula": "Bi4PdO7", "space_group": "C2/m", "property": "spin–orbit splittings at the band edges", "method": {"name": "r²SCAN with spin–orbit coupling", "program": "dft", "known_error": "In our tests on 11 semiconductors with no atom heavier than tellurium, r²SCAN's split-off energies were typically 5% under the measured ones (in Carrier and Wei, arXiv:cond-mat/0403409), while its gaps are usually too narrow, and its spin splittings have had only one test against measurement (Sakano et al., arXiv:1205.3005)."}, "notes": ["The bands, and so the gap, were made self-consistent with spin–orbit coupling, with no atom moved.", "The crystal has an inversion, which with time reversal keeps every level twofold, so no band's spins are split.", "Coordinates of k are in the reciprocal axes of the conventional cell."], "caution": "The crystal's structure or ground state is in some doubt; see the notes after the results.", "values": {"r²SCAN_gap_without_the_coupling_eV": 0.22, "r²SCAN_gap_with_the_coupling_eV": 0.17, "valence_top_at": "zone-boundary point k = (0.5, 0.5, −0.5)", "conduction_bottom_at": "zone-boundary point k = (0, 0, 0.5)", "valence_spin_splitting_meV": 0, "valence_spin_splitting_coefficient_α_eV_Å": 0, "conduction_spin_splitting_meV": 0, "conduction_spin_splitting_coefficient_α_eV_Å": 0}, "structure": {"cell": {"a": 13.112, "b": 4.003, "c": 9.144, "beta": 132.5}, "sites": [["Bi", "4i", 0.247, 0, 0.8342], ["Bi", "4i", 0.421, 0, 0.6198], ["Pd", "2a", 0, 0, 0], ["O", "2b", 0, 0.5, 0], ["O", "4i", 0.0663, 0, 0.8527], ["O", "4i", 0.2034, 0, 0.5627], ["O", "4i", 0.3672, 0, 0.3132]], "relaxed_in": "r²SCAN", "starting_structure": "a calculated one from the Open Quantum Materials Database"}, "ground_state": {"method": "r²SCAN", "program": "dft", "energy_above_hull_meV_per_atom": 100, "magnetic_order": "none"}, "notes_on_the_results": {"notes": ["Without the coupling, neither edge is a threefold level that lies clear of the other bands, so no split-off energy is given.", "The remaining notes are on the crystal's structure and ground state.", "In r²SCAN, a gap as narrow as this crystal's is often half the real one, or less."]}, "run_times": {"this_property": ["r²SCAN+SOC single point with band energies (12 atoms, 81 k-points, with a search for the band edges over many further k-points): 8 s on 16 vCPUs (AMD EPYC)."]}}